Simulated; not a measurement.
{"formula": "Sc8PtGa2", "space_group": "C2/m", "property": "magnetic ground state among collinear orders", "method": {"name": "r²SCAN", "program": "dft", "known_error": "On metals with no moment on V to Ni or in an f shell in our tests, it told rightly whether a magnet has a net moment or is an antiferromagnet in 4 of 7, gave moments to 7 of 18 that have no magnetic order, and made weak magnets' moments several times too large. Its competing phases and elements may have used any of our builds. Put on one zero, their energies agreed within 0.13 meV per atom in nine of ten, but about one magnetic run in fifty ended in another state."}, "notes": ["The values leave out spin–orbit coupling."], "values": {"magnetic_order": "none", "kind_of_order_is_decided_in_this_method": true, "net_moment_μB_per_formula_unit": 0.0}, "structure": {"cell": {"a": 17.531, "b": 4.585, "c": 6.103, "beta": 104.6}, "sites": [["Sc", "4i", 0.0909, 0, 0.4623], ["Sc", "4i", 0.1554, 0, 0.9936], ["Sc", "4i", 0.2839, 0, 0.6734], ["Sc", "4i", 0.4745, 0, 0.2171], ["Pt", "2a", 0, 0, 0], ["Ga", "4i", 0.3179, 0, 0.2479]], "relaxed_in": "r²SCAN", "starting_structure": "a calculated one from the Alexandria database"}, "ground_state": {"method": "r²SCAN", "program": "dft", "energy_above_hull_meV_per_atom": 73}, "notes_on_the_results": {"notes": ["No lower state came from starting with parallel or opposed spins. The first, coarse run had moments, which died in the relaxation."]}}